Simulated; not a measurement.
{"formula": "Ga3AlN4", "space_group": "Pm", "property": "elastic stiffness", "method": {"name": "r²SCAN, from the stresses under strains of about 1% with the atoms relaxed, at 0 K", "program": "dft", "known_error": "In our tests of r²SCAN on semiconductors and insulators without moments, the bulk modulus was typically 6% from the measured one (167 crystals), and the shear modulus 4%, mostly too high (57)."}, "notes": ["The constants are the independent ones, in Voigt's notation, with x along a and y in the plane of a and b.", "The first three moduli are a polycrystal's, as Hill's means of Reuss's and Voigt's bounds, and they give the sound speeds and the Debye temperature. The hydrostatic bulk modulus is a single crystal's, in the limit of zero pressure. The minimum conductivity is Cahill's estimate of what vibrations alone would carry in the same solid fully disordered, at high temperature, and isn't the crystal's.", "An elastically stable crystal can still have unstable vibrations.", "The remaining notes are on the crystal's structure and ground state.", "The gap in r²SCAN is typically 20 to 30% too narrow, by our tests."], "values": {"bulk_modulus_GPa": 201, "shear_modulus_GPa": 118, "young_modulus_GPa": 296, "poisson_ratio": 0.25, "elastically_stable": true, "elastic_constants_GPa": {"C11": 404, "C12": 96.6, "C13": 96.9, "C22": 374, "C23": 134, "C33": 373, "C44": 119, "C55": 102, "C66": 102, "C15": 0.0, "C25": 0.8, "C35": -1.3, "C46": 0.6}, "density_g_per_cm3": 5.45, "hydrostatic_bulk_modulus_GPa": 201, "bulk_modulus_bounds_GPa": [201, 201], "shear_modulus_bounds_GPa": [117, 120], "universal_anisotropy_index": 0.12, "bulk_over_shear_modulus": 1.7, "young_moduli_along_x_y_z_GPa": [367, 316, 314], "linear_compressibilities_along_x_y_z_per_TPa": [1.69, 1.64, 1.65], "longitudinal_sound_speed_km_per_s": 8.11, "transverse_sound_speed_km_per_s": 4.66, "mean_sound_speed_km_per_s": 5.17, "debye_temperature_K": 690, "minimum_lattice_thermal_conductivity_W_per_m_K": 1.9}, "structure": {"cell": {"a": 5.139, "b": 3.163, "c": 5.477, "beta": 90.04}, "sites": [["Ga", "1a", 0, 0, 0], ["Ga", "1a", 0.4993, 0, 0.6653], ["Ga", "1b", 0.0001, 0.5, 0.4964], ["Al", "1b", 0.4987, 0.5, 0.1642], ["N", "1a", 0.3819, 0, 0.0055], ["N", "1a", 0.879, 0, 0.6653], ["N", "1b", 0.3798, 0.5, 0.4909], ["N", "1b", 0.8675, 0.5, 0.1642]], "relaxed_in": "r²SCAN", "starting_structure": "a calculated one from the Materials Project"}, "ground_state": {"method": "r²SCAN", "program": "dft", "energy_above_hull_meV_per_atom": 4, "magnetic_order": "none"}, "notes_on_the_results": {"notes": ["The remaining notes are on the crystal's structure and ground state.", "An estimate puts this formula's other structure higher. It rests on a stored DFT result in the DFT code's r²SCAN."]}, "run_times": {"this_property": ["r²SCAN relaxation in a fixed cell for the elastic constants, 8 runs (8 atoms, 216 k-points): from 10 s (4 steps) to 29 s (5 steps) on 16 vCPUs (AMD EPYC), summing to 2.3 min."]}}